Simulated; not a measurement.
{"formula": "ZnSe", "space_group": "F-43m", "property": "the elastic constants, and the bulk, shear and Young's moduli", "method": {"name": "small strains, starting from the crystal as relaxed in BLYP", "program": "our DFT code", "run_in": "BLYP", "as_run": ["Our DFT code strained the relaxed crystal, in BLYP."], "in_general": "The cell is strained slightly along each independent direction, its atoms are relaxed, and the elastic constants are read from the stresses, in the ground state's own method and magnetic order. The moduli are Hill's means for a dense polycrystal at 0 K. They say how a perfect crystal gives at first, and nothing of when it yields or breaks. Our DFT code, VASP or ABINIT gives the forces and stresses, and our own scripts fit the constants to them. Outside our DFT code they also relax the atoms, and they correct VASP's stress for its cutoff."}, "notes": ["Our DFT code strained the relaxed crystal, in BLYP."], "values": {"bulk_modulus_in_GPa": 48, "shear_modulus_in_GPa": 26, "Young's_modulus_in_GPa": 67}, "structure": {"cell": {"a": 5.843}, "sites": [["Zn", "4a", 0, 0, 0], ["Se", "4c", 0.25, 0.25, 0.25]], "relaxed_in": "BLYP", "starting_structure": "a measured one from the Crystallography Open Database"}, "notes_on_the_results": {"notes": ["Elastic constants in GPa (atoms relaxed under strains of about 1%): C₁₁ = 71.5, C₁₂ = 36.9, C₄₄ = 35.1.", "A polycrystal, by Hill's mean: bulk modulus 48.4 GPa, shear modulus 26.4 GPa, Young's modulus 67.0 GPa, Poisson's ratio 0.27."]}, "run_times": {"this_calculation": ["Our DFT code, BLYP relaxation in a fixed cell for the elastic constants, 2 runs (2 atoms, 1,024 k-points, 3 steps): 9 to 27 s each on 4 vCPUs (Intel Xeon)."]}}